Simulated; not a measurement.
{"formula": "Cr3SCl7", "space_group": "P3m1", "property": "orbital make-up of the electronic states", "method": {"name": "r²SCAN+U+rVV10 (U = 1 eV on Cr), with Löwdin's projections of the states", "program": "our DFT code", "known_error": "In our tests on eleven compounds of Cr to Ni, VASP's U, which acts on other orbitals than our DFT code's, gave the d states 1 to 9 points more of the valence edge, in one made the lowest empty state another band's, and moved the d states' centre up by up to 0.4 eV and the anion's p down by up to 0.6 in the five where those were compared, while another choice of orbitals often changes a share by 10 to 60% of itself."}, "notes": ["Our DFT code projects the states on free atoms' orbitals, made orthogonal by Löwdin's method, and our own script averages over energy, so counts and shares are approximate.", "A shell's centre is the mean energy of the middle 80% of its filled states, over all its element's atoms, and its marks are the means around their 10% and 90% points. Its count includes its share of the bonds, so a formally empty shell has one too.", "Energies are from the valence-band top, and states are counted down to −17 eV. A shell may have gaps between its marks, so its centre is a mean and needn't be a level. Weight in a distant band can pull a mark far out, and the centre too.", "The U lowers the filled states of the shell that it acts on and raises the empty ones, so these figures depend on its size.", "The shares of the highest filled and the lowest empty state are means over any states that are degenerate with them. Those within 0.3 eV can differ, since a flatter band nearby can outweigh that state.", "The rest of the states lies in shells that aren't named, such as most elements' outer s, or in no orbital, as between the atoms. Most metals' empty p shells aren't projected on, so their neighbours' counts and shares take in part of that weight.", "The remaining notes are on the crystal's structure and ground state.", "In our tests on five chlorides and bromides, the gap in r²SCAN with a U was up to 1.5 eV too narrow.", "r²SCAN+U+rVV10 can choose the wrong magnetic order, or give one to a crystal that really has none."], "values": {"filled_shells": {"Cr 3d": {"electrons_per_atom": 4.5, "centre_eV": -2.24, "lower_mark_eV": -5.1, "upper_mark_eV": -0.6}, "S 3p": {"electrons_per_atom": 4.5, "centre_eV": -1.79, "lower_mark_eV": -4.0, "upper_mark_eV": -0.4}, "Cl 3p": {"electrons_per_atom": 5.4, "centre_eV": -2.61, "lower_mark_eV": -4.3, "upper_mark_eV": -0.7}}, "shares_within_0.3_eV_of_the_valence_band_top_percent": {"Cl 3p": 38, "Cr 3d": 33, "S 3p": 25, "the rest": 4}, "shares_within_0.3_eV_of_the_conduction_band_bottom_percent": {"Cr 3d": 61, "Cl 3p": 22, "S 3p": 11, "the rest": 6}, "shares_of_the_highest_filled_state_percent": {"Cl 3p": 36, "Cr 3d": 31, "S 3p": 29, "the rest": 4}, "shares_of_the_lowest_empty_state_percent": {"Cr 3d": 64, "Cl 3p": 18, "S 3p": 11, "the rest": 7}, "other_spins_edge_below_the_valence_band_top_eV": 0.46, "other_spins_edge_above_the_conduction_band_bottom_eV": 0.85, "top_and_bottom_have_opposite_spins": false}, "structure": {"cell": {"a": 6.896, "c": 5.729}, "sites": [["Cr", "3d", 0.1633, 0.8367, 0], ["S", "1a", 0, 0, 0.2257], ["Cl", "1b", "1/3", "2/3", 0.7543], ["Cl", "3d", 0.4943, 0.5057, 0.2252], ["Cl", "3d", 0.839, 0.161, 0.7657]], "relaxed_in": "r²SCAN+U+rVV10 (U = 1 eV on Cr)", "starting_structure": "a calculated one, made by putting other elements into a structure from the Materials Project or the Crystallography Open Database and relaxing it with the learned potential PET-OMat"}, "ground_state": {"method": "r²SCAN+U+rVV10", "program": "our DFT code", "energy_above_hull_meV_per_atom": 14, "magnetic_order": "ferromagnetic"}, "run_times": {"this_property": ["Our DFT code, r²SCAN+U+rVV10 single point with density of states (11 atoms, 5×5×5 k-mesh, 10×10×10 k-mesh for the density of states, spin-polarised): 57 s on 16 vCPUs (Intel Xeon)."]}}